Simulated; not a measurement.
{"material": "amorphous Hf₇₄Si₁₉Al₇ oxynitride with 48% N", "nominal_atomic_percent": {"Al": 2.71, "Hf": 28.63, "N": 29.43, "O": 31.88, "Si": 7.35}, "how_its_cells_were_made": "The learned potential PET-MAD-S 1.6 cooled 6 melts of about 100 atoms (starting temperature 3900 to 4500 K) at 86 to 280 K/ps, with its pressure corrected to DFT's, to 45% of their starting temperature, and then to 300 K in a few ps. VASP, in r²SCAN+rVV10 without spin, then relaxed each glass's atoms and volume at 0 K. Springs kept the hot anions from pairing. So fast a quench leaves more disorder than a real glass has, and the composition may really crystallise or unmix.", "cell": "Number 3 of 6. One cell's values scatter about the glass's.", "atoms_in_the_cell": {"Al": 3, "Hf": 29, "N": 29, "O": 33, "Si": 7}, "structure": {"method": "A learned potential's quench, last relaxed in r²SCAN+rVV10 by our DFT code.", "cubic_cell_side_angstrom": 10.768, "positions_angstrom": {"Al": [[2.99, 3.19, 0.9], [10.12, 9.66, 7.77], [8.39, 1.8, 7.72]], "Hf": [[6.45, 6.41, 4.37], [5.48, 10.07, 7.18], [8.04, 9.31, 4.82], [8.55, 4.6, 6.46], [5.17, 2.47, 9.33], [8.16, 3.98, 9.8], [5.31, 4.75, 7.17], [1.32, 8.69, 3.58], [1.94, 1.01, 3.11], [5.39, 1.17, 1.79], [1.82, 6.39, 0.66], [0.99, 5.36, 5.51], [1.99, 8.94, 8.82], [4.25, 4.05, 3.85], [3.81, 7.42, 6.11], [2.76, 0.19, 0.44], [7.78, 10.5, 9.87], [6.9, 1.4, 4.61], [9.75, 2.28, 4.86], [4.77, 9.5, 3.77], [0.13, 3.42, 1.63], [9.57, 6.8, 2.88], [4.74, 7.81, 9.45], [10.34, 9.04, 0.44], [2.5, 5.55, 8.42], [9.72, 0.32, 2.52], [7.43, 3.96, 2.47], [7.18, 9.04, 1.83], [10.71, 1.39, 9.98]], "N": [[4.84, 1.16, 7.73], [2.71, 7.2, 9.66], [8.22, 8.58, 10.7], [3.59, 3.65, 8.25], [0.86, 10.2, 2.12], [5.94, 6.75, 0.02], [1.47, 1.82, 0.79], [9.95, 6.22, 7.06], [8.69, 6.01, 9.71], [9.43, 8.96, 6.27], [9.05, 9.03, 2.75], [0.43, 7.5, 1.68], [4.15, 1.75, 0.18], [3.77, 10.66, 2.27], [8.4, 7.14, 4.69], [9.33, 0.2, 0.53], [0.2, 2.03, 3.21], [9.33, 0.36, 8.53], [6.53, 10.61, 3.22], [0.24, 7.15, 4.59], [1.61, 10.43, 4.68], [2.51, 1.73, 6.32], [5.99, 8.02, 3.1], [9.05, 3.49, 8.13], [5.55, 5.2, 2.62], [7.98, 2.48, 6.01], [4.46, 6.41, 7.9], [10.61, 8.24, 9.05], [1.7, 4.53, 1.23]], "O": [[3.32, 2.68, 2.69], [7.96, 6.64, 1.61], [7.09, 10.62, 6.14], [6.94, 3.25, 0.64], [0.64, 5.7, 9.44], [8.32, 2.23, 3.14], [6.92, 5.74, 6.61], [5.82, 2.58, 3.27], [3.15, 8.16, 4.26], [10.75, 1.34, 6.23], [7.1, 1.6, 9.08], [4.23, 4.49, 0.32], [7.44, 4.64, 4.37], [10.13, 4.25, 5.12], [6.22, 9.24, 8.8], [4.82, 3.09, 5.68], [9.46, 4.73, 2.36], [3.62, 6.8, 1.45], [1.36, 4.17, 7.16], [6.29, 4.1, 8.78], [4.68, 5.72, 5.26], [2.4, 4.7, 4.37], [6.41, 10.65, 0.61], [1.1, 10.1, 7.33], [1.36, 2.01, 8.73], [4.72, 0.49, 5.19], [9.77, 3.02, 0.01], [2.03, 6.69, 6.78], [1.05, 10.24, 10.14], [8.92, 0.35, 4.46], [3.61, 9.58, 9.97], [5.54, 8.5, 5.64], [3.66, 8.98, 7.45]], "Si": [[10.12, 6.56, 8.8], [4.89, 5.79, 1.13], [4.19, 1.65, 6.26], [2.18, 2.83, 7.64], [1.33, 0.45, 6.13], [9.72, 7.38, 5.81], [7.7, 6.95, 10.75]]}}, "density": {"method": "The volume that VASP's r²SCAN+rVV10 gave after the learned potential's quench.", "known_error": "It was 4% from the measured density (root mean square) in 45 oxide glasses and dense films.", "g_per_cm3": 8.5}, "thermal_conductivity": {"method": "Calculated by the harmonic theory of Allen and Feldman, in r²SCAN+rVV10 without spin, by our plane-wave PAW DFT code. That relaxed the cell's atoms again at its volume, to 0.003 eV/Å, and found its force constants by perturbation theory, at 500 eV and Γ. They were interpolated to 4×4×4 wavevectors, with the long-ranged forces of the Born charges. A mode's diffusivity sums its couplings to the others by the heat flux, and we gave that sum's delta function a Gaussian's standard deviation of 1.3 meV, which is four spacings of the lower half of the modes. The modes have Bose–Einstein statistics, and the structure is frozen at every temperature. Anharmonicity, the long free paths of sound waves, any electrons' heat and a film's interfaces are left out.", "known_error": "It usually reads low, and it failed its check on films. For about 55 bulk oxide glasses at room temperature, it gave a median 0.8 of the measured value, and 0.65 to 1.1 for eight in ten. About a quarter of those were measured as diffusivities, which we multiplied by our own heat capacities. For 19 oxide and nitride films the median was 0.8 too, but that range was 0.5 to 1.6, and it predicted the changes between one laboratory's films no better than assuming none. In–Zn and In–Ga–Zn oxides read 0.45 to 0.75, and no oxide of Hf or Zr could be checked. Other temperatures are nearly unchecked, and the cold values can be much lower still, as Si₃N₄'s was at 100 K.", "at_300_k_w_per_m_k": 0.728, "along_x_y_and_z_at_300_k_w_per_m_k": [0.74, 0.741, 0.702], "by_temperature_w_per_m_k": {"100 K": 0.342, "150 K": 0.474, "200 K": 0.582, "250 K": 0.665, "300 K": 0.728, "400 K": 0.809, "500 K": 0.856, "600 K": 0.884}}, "dielectric_response": {"method": "Perturbation theory in r²SCAN+rVV10 by our DFT code, on a shifted 2×2×2 mesh, with the ions' part from the harmonic modes at Γ. One soft mode can dominate that part in a cell.", "known_error": "These weren't themselves checked against measurements. In 356 oxide cells both constants were a median 2% above those of a method in VASP, whose static constant erred by about 25% against measured oxides. That one was 1.6 to 1.8 times too high for five of nine films with much La or Zr, and only 0.4 to 0.6 of the four highest measured constants, those of Nb₂O₅, SrTa₂O₆, LaLuO₃ and a bismuth borate.", "electronic_dielectric_constant": 5.25, "static_dielectric_constant": 19.4, "mean_born_charges_e": {"Al": 2.88, "Hf": 4.81, "N": -3.03, "O": -2.57, "Si": 3.51}}, "notes_on_the_results": {"remarks": ["1 of the 6 melts showed Bragg peaks at first, and ended amorphous only when cooled again, faster."]}, "run_times": ["r²SCAN+rVV10 relaxation, perturbation theory with a field and Allen–Feldman sums in our DFT code (101 atoms): 983 s on 16 vCPUs (AMD EPYC)."]}